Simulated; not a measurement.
{"formula": "Sr3MnN3", "space_group": "Cmcm", "property": "magnetic ground state among collinear orders", "method": {"name": "r²SCAN", "program": "dft", "known_error": "On insulators without a U in our tests, it told rightly whether a magnet has a net moment or is an antiferromagnet in 124 of 135, missed measured ordered moments by 0.4 μB on average, and gave an order to 9 of 22 that really have none. Its competing phases and elements may have used any of our builds. Put on one zero, their energies agreed within 0.13 meV per atom in nine of ten, but about one magnetic run in fifty ended in another state."}, "notes": ["The moments are spins alone, and a site's is that within a sphere whose radius is about 0.4 of its atom's shortest bond."], "caution": "Some of these results are doubtful; see the notes after them.", "values": {"magnetic_order": "antiferromagnetic", "kind_of_order_is_decided_in_this_method": true, "net_moment_μB_per_formula_unit": 0.0, "site_moments_μB": {"Mn": [1.57, -1.57]}, "list_of_orders": [{"order": "the ground state's order (spins opposed in all of the Mn–Mn pairs at 5.10 Å, all at 5.22 Å and 1/3 at 6.89 Å)", "energy_meV_per_magnetic_atom": -25}, {"order": "spins opposed in all of the Mn–Mn pairs at 5.10 Å, none at 5.22 Å and all at 6.89 Å", "energy_meV_per_magnetic_atom": -19.5}, {"order": "spins opposed in none of the Mn–Mn pairs at 5.10 Å, half at 5.22 Å and 2/3 at 6.89 Å", "energy_meV_per_magnetic_atom": -17.5}, {"order": "spins opposed in all of the Mn–Mn pairs at 5.10 Å, half at 5.22 Å and 1/3 at 6.89 Å", "energy_meV_per_magnetic_atom": -14.3}, {"order": "parallel spins", "energy_meV_per_magnetic_atom": 0}]}, "structure": {"cell": {"a": 8.698, "b": 10.668, "c": 5.401}, "sites": [["Sr", "4c", 0, 0.1092, 0.25], ["Sr", "8g", 0.2065, 0.383, 0.25], ["Mn", "4c", 0, 0.7028, 0.25], ["N", "4c", 0, 0.8712, 0.25], ["N", "8g", 0.1837, 0.6303, 0.25]], "relaxed_in": "r²SCAN", "starting_structure": "a guess, made by putting other elements into another crystal's structure, and relaxing or resizing it with learned potentials"}, "ground_state": {"method": "r²SCAN", "program": "dft", "energy_above_hull_meV_per_atom": 16}, "notes_on_the_results": {"notes": ["By their coarse meshes of k-points, the list's energies can be several meV off.", "The crystal lies 16 meV per atom above another structure of this formula, one from the Materials Project in space group P6_3/m.", "Spins are opposed in all of the Mn–Mn pairs at 5.10 Å and in all at 5.22 Å. The spins form alternating (110) layers, 2.7 to 4.0 Å apart.", "This is the lowest state found from 15 collinear starts. The list's distances and energies, per Mn, are from rougher runs with fewer k-points, on the structure relaxed from parallel spins. With the two compared states relaxed and with the full k-points, this state lies 25 meV per Mn below parallel spins. The list leaves out further states, from −13.7 up.", "Without a U, the gap in r²SCAN of a compound with moments on an open d shell can be several times too narrow."]}}